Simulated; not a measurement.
{"formula": "Mg2CdSe3", "space_group": "Cc", "property": "Pockels effect", "method": {"name": "r²SCAN perturbation theory for χ⁽²⁾, the Raman tensors and the Born charges, and r²SCAN+rVV10 finite displacements for the vibrations at Γ, in a clamped cell at 0 K and at low optical frequency", "program": "The DFT code, with our own scripts for combining those by Veithen, Gonze and Ghosez's formula", "known_error": "In our tests on ten bulk crystals with gaps over 1.5 eV in r²SCAN, a main entry was typically 16% from the measured one and 0.6 to 1.3 times it, but three or four times off against films of AlN and GaN, and other entries were rougher."}, "notes": ["r is in Voigt's notation, with x along a, y along b and z normal to both. Symmetry gives the entries that aren't listed, and all change sign in the inverted crystal.", "Each largest value is over all polarisations of the light and directions of the field. The field's sense, which isn't given, is the one that makes r positive, and its parts' signs follow that.", "A field E changes the refractive index n by −n³rE/2.", "The electrons' and the ions' parts are given for the six largest entries only.", "The remaining notes are on the crystal's structure and ground state.", "The gap in r²SCAN+rVV10 is typically 20 to 30% too narrow, by our tests."], "structure": {"cell": {"a": 7.327, "b": 12.691, "c": 7.33, "beta": 109.48}, "sites": [["Mg", "4a", 0, 0.0828, 0], ["Mg", "4a", 0.0017, 0.2488, 0.5], ["Cd", "4a", 0.0019, 0.415, 0.001], ["Se", "4a", 0.3707, 0.0874, 0.1184], ["Se", "4a", 0.373, 0.2552, 0.6287], ["Se", "4a", 0.385, 0.4168, 0.129]], "relaxed_in": "r²SCAN+rVV10", "starting_structure": "a calculated one from the Alexandria database"}, "values": {"largest_r_pm_per_V": 2.1, "largest_n3r_pm_per_V": 22.4, "largest_n3r_over_the_permittivity_along_the_field_pm_per_V": 2.98, "of_the_largest_r": {"light_polarised": "at θ = 2° from z and φ = 0° from x", "field": "at θ = 5° from z and φ = 180° from x", "electrons_part_pm_per_V": 1.83, "ions_part_pm_per_V": 0.27, "clamped_permittivity_along_the_field": 7.51, "vibrations_that_give_most": [{"frequency_cm-1": 59, "part_pm_per_V": 0.55, "kinetic_energy": "53% on Se, 33% on Cd and 14% on Mg"}, {"frequency_cm-1": 279, "part_pm_per_V": -0.26, "kinetic_energy": "77% on Mg and 23% on Se"}, {"frequency_cm-1": 180, "part_pm_per_V": -0.13, "kinetic_energy": "72% on Se and 27% on Cd"}]}, "r_pm_per_V": {"r33": 2.1, "r21": 1.39, "r62": 1.31, "r11": -1.22, "r23": -0.96, "r42": -0.96, "r51": -0.94, "r13": -0.83, "r31": -0.1, "r53": 0.04}, "electrons_parts_pm_per_V": {"r33": 1.84, "r21": 1.28, "r62": 1.28, "r11": -1.26, "r23": -0.91, "r42": -0.91}, "ions_parts_pm_per_V": {"r33": 0.26, "r21": 0.11, "r62": 0.03, "r11": 0.03, "r23": -0.05, "r42": -0.05}, "refractive_indices_for_light_polarised": {"along b": 2.194, "at θ = 83° from z and φ = 180° from x": 2.196, "at θ = 7° from z and φ = 0° from x": 2.2}}, "ground_state": {"method": "r²SCAN+rVV10", "program": "dft", "energy_above_hull_meV_per_atom": 17, "magnetic_order": "none"}, "notes_on_the_results": {"notes": ["The electrons' response keeps r²SCAN's own gap, which is about 2.5 eV on its k-mesh, though a mesh can miss the band edges. The cell is clamped, as above its acoustic resonances, so the part that a piezoelectric strain adds is left out.", "The product n³r is largest for about the same light and field as r.", "The ratio of n³r to the clamped permittivity along the field is largest for about the same light and field as r."]}, "run_times": {"this_property": ["r²SCAN DFPT Raman tensors and χ⁽²⁾ with their ground state (12 atoms, 4×4×4 k-mesh, further k-points of its own for the field's response): 14 min on 16 vCPUs (AMD EPYC).", "r²SCAN+rVV10 finite-difference Γ-point phonons with their ground state (12 atoms, 60 k-points): 9.5 min on 4 vCPUs (Intel Xeon 6975P-C).", "r²SCAN DFPT permittivity and Born charges with their ground state (12 atoms, 60 k-points, further k-points of its own for the field's response): 6.3 min on 4 vCPUs (Intel Xeon Platinum 8259CL).", "Together these used 4.9 vCPU-hours."]}}